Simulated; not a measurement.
{"formula": "Sr6MgPd", "space_group": "Amm2", "property": "electric field gradients and quadrupole couplings", "method": {"name": "r²SCAN", "program": "our DFT code", "known_error": "These runs use our DFT code's usual PAW data, as the ground state did."}, "notes": ["The gradients are for atoms at rest. Vzz is the tensor's principal value of largest size. A coupling is the size of eQVzz/h, for the isotope's tabulated quadrupole moment Q (Stone, IAEA, INDC(NDS)-0833, 2021). A site's number counts its element's sites in the structure's order.", "The gradients are those of the magnetic state, whose order, uneven filling of the orbitals or slight distortion can give a site a gradient or an asymmetry that the structure's symmetry forbids. Where it makes a site's atoms differ, the largest is given. An NQR line leaves out the hyperfine field of that order, which would split it."], "caution": "Some of these results are doubtful; see the notes after them.", "values": {"sites": {"Sr1": {"Vzz_1e21_V_per_m2": 0.55, "asymmetry": 0.23, "isotope": "87Sr", "quadrupole_coupling_size_MHz": 4.02, "highest_NQR_line_MHz": 0.668}, "Sr2": {"Vzz_1e21_V_per_m2": 0.41, "asymmetry": 0.57, "isotope": "87Sr", "quadrupole_coupling_size_MHz": 3.02, "highest_NQR_line_MHz": 0.49}, "Sr3": {"Vzz_1e21_V_per_m2": 3.5, "asymmetry": 0.73, "isotope": "87Sr", "quadrupole_coupling_size_MHz": 25.8, "highest_NQR_line_MHz": 4.1}, "Sr4": {"Vzz_1e21_V_per_m2": 2.91, "asymmetry": 0.68, "isotope": "87Sr", "quadrupole_coupling_size_MHz": 21.4, "highest_NQR_line_MHz": 3.44}, "Mg": {"Vzz_1e21_V_per_m2": 1.53, "asymmetry": 0.52, "Vzz_axis": "along b", "isotope": "25Mg", "quadrupole_coupling_size_MHz": 7.36, "highest_NQR_line_MHz": 2.11}, "Pd": {"Vzz_1e21_V_per_m2": 4.81, "asymmetry": 0.06, "isotope": "105Pd", "quadrupole_coupling_size_MHz": 76.7, "highest_NQR_line_MHz": 23.0}}}, "structure": {"cell": {"a": 4.366, "b": 12.088, "c": 13.744}, "sites": [["Sr", "2a", 0, 0, 0], ["Sr", "2b", 0.5, 0, 0.2578], ["Sr", "4d", 0, 0.164, 0.7223], ["Sr", "4e", 0.5, 0.2213, 0.4802], ["Mg", "2a", 0, 0, 0.4956], ["Pd", "2b", 0.5, 0, 0.6065]], "relaxed_in": "r²SCAN", "starting_structure": "a calculated one from the Alexandria database"}, "ground_state": {"method": "r²SCAN", "program": "our DFT code", "energy_above_hull_meV_per_atom": null, "magnetic_order": "ferromagnetic", "kind_of_order_is_decided_in_this_method": false}, "notes_on_the_results": {"notes": ["The gradient at Pd is what is left of large parts that cancel. In our repeats of gradients over 0.3 × 10²¹ V/m² that passed our other checks, our DFT code's and VASP's sizes differed by over a quarter at 3 of 36 sites of Pd.", "At Sr1, Sr2, Sr3, Sr4 and Pd, a coarser mesh of k-points may change the gradient by up to a quarter, or by 0.04 × 10²¹ V/m² where it is small.", "The remaining notes are on the crystal's structure and ground state.", "The magnetic order is undecided, since no order with opposed spins was tried. DFT often gives a metal weak moments that the real one lacks, so this one's may not be real.", "We don't give the energy above the hull, which is in doubt."]}, "run_times": {"this_property": ["Our DFT code, r²SCAN single point with electric field gradients (8 atoms, 1,078 k-points, spin-polarised): 9.9 min on 16 vCPUs (Intel Xeon).", "Our DFT code, r²SCAN single point with electric field gradients on a coarser k-mesh as a check (8 atoms, 528 k-points, spin-polarised): 17 min on 4 vCPUs (Intel Xeon).", "Together these used 3.7 vCPU-hours."]}}